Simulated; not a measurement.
{"property": "core-level binding energies and their shifts (XPS)", "surface": "hydroxylated monoclinic ZrO₂(-111), with 4.5 bridging OH per nm²", "species": "benzotriazole (benzotriazole), after a reaction on the surface. It is split into C6H4N3 (bonded to the surface's Zr) and H (bonded to the surface's O). Within the adsorbate 1 N–H bond opened. Within the slab 2 Zr–O bonds opened and 1 Zr–O bond formed.", "structure_from": "r²SCAN+rVV10 in our DFT code relaxed it, after a search with a learned potential. That search was for the whole adsorbate and met this product on the way, so other products may lie lower, and the barrier to it wasn't calculated. In that functional it lies at -2.10 eV from the clean slab and the free adsorbate.", "series": ["Core levels of the products of the adsorption of aromatic rings on hydroxylated monoclinic ZrO₂(-111), with 4.5 bridging OH per nm², changing the ring", "Core levels of the products of the adsorption of benzotriazole on hydroxylated crystalline oxides, changing the oxide"], "slab": "The slab was cut from the bulk crystal, with 3 trilayers, of which the lowest is held. Water was split on it, at places that were sought with the learned potential PET-MAD and ranked in r²SCAN+rVV10. Its back has the same ending, which is held too. Here its cell has 17 H, 78 O, 36 Zr, 6 C and 3 N in all, on 1.33 nm², which makes 0.75 of the added species per nm². Every OH bridges two Zr, whereas half of those on the like face of HfO₂ are terminal, so the two differ in their sites as well as their cation.", "definition": "A binding energy is the energy that takes one electron out of that atom's core shell, with the other electrons relaxed and the nuclei held, as in the main line of an X-ray photoelectron spectrum (XPS). It counts from the clean face's vacuum level, with the substrate's own lines held where they are on the clean face, as spectra are aligned in practice. A measured spectrum counts from the sample's Fermi level, and so lies several eV lower, so it's the distances between the lines here, the substrate's included, that compare with one. A shift is this line less the other, so that a positive one is a higher binding energy. Its initial-state part is the change in the depth of the shell's Kohn–Sham level without a hole, and its final-state part is the rest, which is negative where the hole is better screened. Satellites, multiplets and vibrations are left out.", "method": "Plane-wave PAW DFT in VASP 6.6.1, in r²SCAN, HSE06 and PBEsol, all on that one structure, with a cutoff of 450 eV, real-space projectors, Gaussian smearing of 0.05 eV, the Γ point, and the Coulomb kernel cut off across the vacuum. The PAW files are H, O, Zr_sv, C and N_GW. Each energy is the difference of two self-consistent total energies, with and without the hole (ΔSCF). The hole is spherical and has no spin, and the rest of the core is frozen. The runs have no spin. The electron leaves the slab. Our own classical correction turns the thin slab, with a hole in every cell, into a thick solid with one hole. It treats the hole as a charge in a layered dielectric (after Komsa and Pasquarello, Phys. Rev. Lett. 110, 095505, 2013), whose permittivity is the slab's own answer to a field in r²SCAN. With a hole the bands' fillings are held, with few or no empty bands, so VASP's warnings of too few bands and of their order are expected. The energy is minimised until a step gains under 3 meV, or for at most 16 steps (twice, if those still gain over 30), in PBEsol from the ground state's orbitals, and then in each other functional from the last one's. That aims at the state which grows out of the ground state, though where the hole pulls an empty level down, electrons can drift into it. Charges are Bader's, from critic2, and count the hole's own. They're only a rough guide to a shift, since a hole makes its atom's basin swell, and the border between two atoms of one element moves easily. So a species' gain of Bader electrons overstates what the hole draws from the slab, most of all where its atom is bonded to the surface. A bond here is a distance within about 0.4 Å of the sum of two covalent radii.", "scale": "The calculation gives only differences, so each functional is made to match one measured line of each element, which no shift depends on: N 1s at 405.52 eV in NH3 gas (as given by Jana and Herbert, 2023); C 1s at 290.84 eV in CH4 gas (as given by Wang and Chong, 2025); Zr 3d5/2 at 178.8 eV from the Fermi level in zirconium (as given by the X-Ray Data Booklet), with HSE06 made to match r²SCAN on ZrCl4 gas instead; O 1s at 539.9 eV in H2O gas (as given by Ozaki et al., 2016). ", "known_errors": "Our lab check was on OH, water and small molecules on oxides, half of them on TiO₂. r²SCAN missed 14 measured shifts between two lines of one element in one sample by 0.30 eV on average, or 11% of their mean size (HSE06 by 0.31 eV and PBEsol by 0.29 eV), and by 1.1 at most, and had the right sign in 14 of the 14 of 0.2 eV or more. It missed 4 distances between lines of unlike elements by 0.34 eV on average, or 0.16% (HSE06 by 0.26 eV and PBEsol by 0.53 eV), and by 0.5 at most. That met our own marks. It had no case like this one, with such a species on this sort of substrate, so these values' errors may be larger. A transition metal's own line in a compound is less sure: r²SCAN missed 6 measured shifts of Ti, Cr, Fe and Co between gases by 0.45 eV on average, or 18% (HSE06 by 0.30 eV). The scale of Zr is set in a metallic crystal, and carries over to other materials less well. On such scales r²SCAN's binding energies of gases were off from measurements by -0.1 to +0.1 eV for Sn, -1.2 to -0.3 eV for Ti, -1.1 to -0.3 eV for Cr, +0.3 to +0.4 eV for Fe and +0.2 to +0.9 eV for Co (at most 0.3%), and no other element was tested. A distance between such a line and another element's has that error too, and shifts between like compounds should be surer. On the molecules by which we chose the PAW files, r²SCAN's shifts differed on average from those of all-electron PySCF, whose whole core relaxes, by 0.04 eV for N (1%; 8 molecules; 0.02 eV in the final-state part alone), 0.05 eV for C (1%; 10 molecules; 0.03 eV in the final-state part alone), 0.05 eV for Zr (2%; 4 molecules; 0.05 eV in the final-state part alone) and 0.03 eV for O (2%; 8 molecules; 0.05 eV in the final-state part alone). In tests on a few insulators and semiconductors, a line moved by 0.03 eV on average and 0.16 at most with the holes twice as far apart, at the same coverage (21 holes, in PBEsol); by 0.03 eV on average and 0.10 at most with a thicker slab (9 holes, in PBEsol); by 0.01 eV on average and 0.08 at most with a finer k-mesh (15 holes, in PBEsol); by 0.03 eV on average and 0.13 at most with a cutoff of 600 eV and exact projectors (9 holes, in r²SCAN). Between our thin slabs of one compound, the distance of the substrate's own lines from each other varies by up to about 0.4 eV (0.7 in SrTiO₃). No shift of a surface species from a free molecule was checked against measurements, and such a one also has the error of the face's vacuum level. The lines are for this coverage, and include the field of the species in the other cells. In three PBEsol tests outside metals, a quarter of the coverage moved a line by 0.14 to 0.37 eV, or 14 to 27% of the species' change to the vacuum level. A line also depends on its structure: bonds 0.02 Å shorter moved one molecule's Hf 4f by 0.22 eV.", "substrate": {"about": "Its own lines are of a hole on one atom near the clean slab's middle, which is only 5 Å under its outermost atoms, moved by their initial-state shifts to the mean of that element's atoms there.", "binding_energy_eV": {"Zr 3d5/2": {"r²SCAN": 186.1, "HSE06": 186.12, "PBEsol": 185.78}, "O 1s": {"r²SCAN": 534.66, "HSE06": 534.63, "PBEsol": 534.83}}, "standard_deviation_of_those_atoms'_levels_in_r²SCAN_eV": {"Zr": 0.05, "O": 0.22}, "electronic_permittivity_in_the_slab's_middle_in_r²SCAN": 4.9, "change_of_the_vacuum_level_from_the_clean_face's_in_r²SCAN_eV": -0.27}, "lines": [{"line": "N 1s", "atom": "N1", "which_is": "N in C6H4N3, bonded to 2 N, and to Zr of the surface", "atoms_like_it_with_itself": 1, "bond_lengths_ang": {"N": [1.32, 1.34], "surface Zr": [2.41]}, "height_over_the_clean_face's_outermost_heavy_atom_ang": 0.5, "binding_energy_eV": {"r²SCAN": 405.02, "HSE06": 405.16, "PBEsol": 405.1}, "shifts": [{"from": "free benzotriazole's N bonded to 2 N", "eV": {"r²SCAN": -1.14, "HSE06": -1.13, "PBEsol": -1.12}, "initial-state_part_in_r²SCAN_eV": 0.42, "final-state_part_in_r²SCAN_eV": -1.56}], "in_r²SCAN": {"bader_charge_without_and_with_the_hole_e": [-0.26, -0.49], "species'_gain_of_bader_electrons_with_the_hole": 0.19, "correction_for_the_hole's_images_already_included_eV": 2.77}}, {"line": "C 1s", "atom": "C2", "which_is": "C in C6H4N3, bonded to N and 2 C", "atoms_like_it_with_itself": 2, "bond_lengths_ang": {"N": [1.36], "C": [1.4, 1.41]}, "height_over_the_clean_face's_outermost_heavy_atom_ang": 2.4, "binding_energy_eV": {"r²SCAN": 290.2, "HSE06": 290.29, "PBEsol": 290.27}, "shifts": [{"from": "free benzotriazole's C bonded to N and 2 C (the mean of 2 such atoms, at 291.48 eV in r²SCAN, which lie from 291.17 to 291.79)", "eV": {"r²SCAN": -1.28, "HSE06": -1.26, "PBEsol": -1.31}, "initial-state_part_in_r²SCAN_eV": -0.11, "final-state_part_in_r²SCAN_eV": -1.17}], "in_r²SCAN": {"bader_charge_without_and_with_the_hole_e": [0.46, -0.83], "species'_gain_of_bader_electrons_with_the_hole": 0.15, "range_of_the_like_atoms'_initial-state_shifts_from_this_one_eV": [0.0, 0.06], "correction_for_the_hole's_images_already_included_eV": 2.88}}, {"line": "N 1s", "atom": "N3", "which_is": "N in C6H4N3, bonded to N and C, and to Zr of the surface", "atoms_like_it_with_itself": 1, "bond_lengths_ang": {"N": [1.34], "C": [1.35], "surface Zr": [2.38]}, "height_over_the_clean_face's_outermost_heavy_atom_ang": 0.7, "binding_energy_eV": {"r²SCAN": 404.13, "HSE06": 404.24, "PBEsol": 404.23}, "shifts": [{"from": "free benzotriazole's N bonded to N and C", "eV": {"r²SCAN": -1.06, "HSE06": -1.08, "PBEsol": -1.03}, "initial-state_part_in_r²SCAN_eV": 0.58, "final-state_part_in_r²SCAN_eV": -1.64}], "in_r²SCAN": {"bader_charge_without_and_with_the_hole_e": [-0.8, -0.84], "species'_gain_of_bader_electrons_with_the_hole": 0.19, "correction_for_the_hole's_images_already_included_eV": 2.76}}, {"line": "N 1s", "atom": "N4", "which_is": "N in C6H4N3, bonded to N and C", "atoms_like_it_with_itself": 1, "bond_lengths_ang": {"N": [1.32], "C": [1.36]}, "hydrogen_bonds": ["accepted from O, 1.67 Å from the H"], "height_over_the_clean_face's_outermost_heavy_atom_ang": 1.5, "binding_energy_eV": {"r²SCAN": 404.08, "HSE06": 404.17, "PBEsol": 404.16}, "shifts": [{"from": "free benzotriazole's N bonded to N and C", "eV": {"r²SCAN": -1.1, "HSE06": -1.14, "PBEsol": -1.1}, "initial-state_part_in_r²SCAN_eV": 0.42, "final-state_part_in_r²SCAN_eV": -1.52}], "in_r²SCAN": {"bader_charge_without_and_with_the_hole_e": [-0.72, -0.8], "species'_gain_of_bader_electrons_with_the_hole": 0.2, "correction_for_the_hole's_images_already_included_eV": 2.79}}, {"line": "C 1s", "atom": "C5", "which_is": "C in C6H4N3, bonded to H and 2 C", "atoms_like_it_with_itself": 4, "bond_lengths_ang": {"H": [1.08], "C": [1.38, 1.42]}, "height_over_the_clean_face's_outermost_heavy_atom_ang": 3.9, "binding_energy_eV": {"r²SCAN": 289.63, "HSE06": 289.71, "PBEsol": 289.67}, "shifts": [{"from": "free benzotriazole's C bonded to H and 2 C (the mean of 2 such atoms, at 290.55 eV in r²SCAN, which lie from 290.48 to 290.62)", "eV": {"r²SCAN": -0.92, "HSE06": -0.89, "PBEsol": -0.96}, "initial-state_part_in_r²SCAN_eV": 0.09, "final-state_part_in_r²SCAN_eV": -1.01}], "in_r²SCAN": {"bader_charge_without_and_with_the_hole_e": [-0.07, -1.23], "species'_gain_of_bader_electrons_with_the_hole": 0.12, "range_of_the_like_atoms'_initial-state_shifts_from_this_one_eV": [-0.02, 0.08], "correction_for_the_hole's_images_already_included_eV": 2.99}}, {"line": "Zr 3d5/2", "atom": "Zr6", "which_is": "surface Zr bonded to 6 O, and to N of the species", "atoms_like_it_with_itself": 2, "bond_lengths_ang": {"O": [2.06, 2.12, 2.15, 2.17, 2.19, 2.21], "species N": [2.41]}, "height_over_the_clean_face's_outermost_heavy_atom_ang": -1.8, "binding_energy_eV": {"r²SCAN": 186.12, "HSE06": 186.15, "PBEsol": 185.8}, "shifts": [{"from": "the substrate's own line", "eV": {"r²SCAN": 0.01, "HSE06": 0.03, "PBEsol": 0.01}, "initial-state_part_in_r²SCAN_eV": 0.0, "final-state_part_in_r²SCAN_eV": 0.01}], "in_r²SCAN": {"bader_charge_without_and_with_the_hole_e": [2.63, 2.67], "range_of_the_like_atoms'_initial-state_shifts_from_this_one_eV": [0.0, 0.26], "correction_for_the_hole's_images_already_included_eV": 2.38}}, {"line": "O 1s", "atom": "O7", "which_is": "surface O bonded to 2 H and Zr", "atoms_like_it_with_itself": 1, "bond_lengths_ang": {"H": [0.97, 1.01], "Zr": [2.3]}, "hydrogen_bonds": ["donated to N, 1.67 Å from the H"], "height_over_the_clean_face's_outermost_heavy_atom_ang": 0.7, "binding_energy_eV": {"r²SCAN": 537.52, "HSE06": 537.54, "PBEsol": 537.44}, "shifts": [{"from": "the substrate's own line", "eV": {"r²SCAN": 2.86, "HSE06": 2.91, "PBEsol": 2.61}, "initial-state_part_in_r²SCAN_eV": 1.06, "final-state_part_in_r²SCAN_eV": 1.8}], "in_r²SCAN": {"bader_charge_without_and_with_the_hole_e": [-1.34, -0.87], "correction_for_the_hole's_images_already_included_eV": 2.6}}, {"line": "Zr 3d5/2", "atom": "Zr8", "which_is": "surface Zr bonded to 7 O", "atoms_like_it_with_itself": 1, "bond_lengths_ang": {"O": "2.06 to 2.32"}, "height_over_the_clean_face's_outermost_heavy_atom_ang": -1.5, "binding_energy_eV": {"r²SCAN": 185.87, "HSE06": 185.88, "PBEsol": 185.56}, "shifts": [{"from": "the substrate's own line", "eV": {"r²SCAN": -0.24, "HSE06": -0.24, "PBEsol": -0.22}, "initial-state_part_in_r²SCAN_eV": -0.36, "final-state_part_in_r²SCAN_eV": 0.12}], "in_r²SCAN": {"bader_charge_without_and_with_the_hole_e": [2.67, 2.73], "correction_for_the_hole's_images_already_included_eV": 2.35}}], "agreement_of_the_functionals": {"shifts_whose_sign_they_agree_on": 7, "shifts_whose_sign_they_disagree_on": 0, "other_shifts_within_0.1_eV_of_zero_in_one_or_more": 1, "their_mean_span": "0.07 eV, or 6% of the shifts' mean size"}, "clean_face's_top_atoms'_binding_energies_in_r²SCAN_eV": ["O bonded to H and 2 Zr, 0.0 Å deep: 535.68", "O bonded to H and 2 Zr, 0.3 Å deep: 536.22", "Zr bonded to 7 O, 1.2 Å deep: 186.55", "O bonded to 3 Zr, 1.2 Å deep: 534.07", "Zr bonded to 6 O, 1.7 Å deep: 185.88", "O bonded to 4 Zr, 2.6 Å deep: 534.58", "Zr bonded to 7 O, 2.0 Å deep: 186.24", "O bonded to 3 Zr, 1.8 Å deep: 534.34", "O bonded to 3 Zr, 2.8 Å deep: 534.17"], "structure": {"about": "In Å, with z along the outward normal. The atoms with lines are numbered, and the rest of the species and the slab's nearest atoms follow.", "cell_ang": [[11.97, 0.0, 0.0], [-4.981, 11.115, 0.0], [0.0, 0.0, 26.0]], "atoms": ["N1 0.00 0.00 0.00", "C2 -0.13 0.87 1.96", "N3 1.22 0.48 0.24", "N4 -0.83 0.21 1.00", "C5 1.77 2.23 3.43", "Zr6 -0.47 -0.80 -2.23", "O7 -3.29 0.84 0.22", "Zr8 -3.61 0.43 -2.02", "C 0.46 2.03 3.93", "C -0.50 1.36 3.22", "C 1.18 1.06 1.46", "C 2.15 1.75 2.20", "H 2.48 2.77 4.04", "H 0.21 2.43 4.91", "H -1.51 1.21 3.60", "H 3.15 1.91 1.81", "H -3.15 1.80 0.21", "H -2.43 0.47 0.58", "O -3.65 0.04 -4.04", "O -4.00 2.45 -1.84", "O -2.36 -1.39 -1.68", "O -4.88 -1.13 -1.40", "O -1.60 1.03 -2.26", "O -0.11 -2.80 -2.84", "O 1.57 -1.28 -1.67", "O 0.79 0.81 -3.02", "O -0.88 -0.85 -4.40", "O -5.75 0.90 -2.78", "Zr 2.53 0.75 -1.73", "O 1.45 2.64 -1.40", "H -7.22 0.25 -0.17", "O -1.56 3.41 -0.72", "O -7.75 -0.30 -0.76", "Zr 0.23 -2.69 -4.94", "Zr -5.39 1.01 -4.89", "Zr -6.64 -1.09 -2.49", "Zr -0.36 2.64 -2.46", "H -1.65 -3.34 -0.22", "Zr -3.90 -3.02 -1.71", "Zr 0.44 0.71 -5.23"]}, "run_times": ["the ground state of a slab in VASP, in PBEsol and then r²SCAN and then HSE06, with its answer to a field (140 atoms): 4,137 s on 16 vCPUs (Intel Xeon).", "a core hole of a slab in VASP, in PBEsol and then r²SCAN and then HSE06, 8 runs (140 atoms): 1,865 to 3,809 s each on 16 vCPUs (AMD EPYC)."]}